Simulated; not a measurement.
{"formula": "BaHAsO4·H2O", "space_group": "Pbca", "property": "Bader charges", "method": {"name": "r²SCAN, with Bader's analysis of the density", "program": "our DFT code", "known_error": "In our tests on over 100 crystals, our DFT code's and VASP's mean charges of an element differed by 0.01 e in the median, and by about 0.3 e at most, in perchlorates, where our DFT code's match a calculation with all the electrons."}, "notes": ["A Bader charge is not an oxidation state: in a salt it's usually smaller, and in an alloy it also counts how the atoms share the space.", "Our own script averages the atoms' charges, and gives any maximum of the density on a bond between two like atoms of a non-metal or metalloid to those atoms.", "The remaining notes are on the crystal's structure and ground state.", "The gap in r²SCAN is typically 20 to 30% too narrow, by our tests."], "values": {"mean_charges_e": {"Ba": 1.7, "H": 0.63, "As": 2.8, "O": -1.28}, "mean_basin_volumes_Å3": {"Ba": 24.7, "H": 1.6, "As": 8.0, "O": 17.4}}, "structure": {"cell": {"a": 7.811, "b": 8.729, "c": 14.625}, "sites": [["Ba", "8c", 0.1383, 0.1847, 0.0826], ["H", "8c", 0.0471, 0.6745, 0.6329], ["H", "8c", 0.0951, 0.5992, 0.7277], ["H", "8c", 0.2747, 0.2548, 0.3081], ["As", "8c", 0.1513, 0.0602, 0.3866], ["O", "8c", 0.0089, 0.6616, 0.0667], ["O", "8c", 0.0913, 0.6107, 0.8453], ["O", "8c", 0.1196, 0.5964, 0.6617], ["O", "8c", 0.183, 0.5565, 0.4589], ["O", "8c", 0.2135, 0.1609, 0.2872]], "relaxed_in": "r²SCAN", "starting_structure": "a measured one from the Crystallography Open Database"}, "ground_state": {"method": "r²SCAN", "program": "our DFT code", "energy_above_hull_meV_per_atom": 0, "magnetic_order": "none"}, "run_times": {"this_property": ["Our DFT code, r²SCAN single point with Bader charges (80 atoms, 48 k-points): 67 s on 16 vCPUs (Intel Xeon)."]}}